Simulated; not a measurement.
{"formula": "BaAg2SnSeS3", "space_group": "P1", "property": "point defect", "of": {"defect": "Dy on Ag's site", "site": ["Ag", "1a", 0.3861, 0.356, 1.0005]}, "method": {"name": "HSE06 supercell at one k-point, with the atoms held where r²SCAN+rVV10 left them after a search in PBEsol, and corrected for its size, with the 4f electrons of Dy held in the core, as many as Dy³⁺ has", "program": "VASP 6.6.1, with our DFT code for the band gap and the permittivities, and pydefect 0.10.1 for the correction", "known_error": "This sort of defect wasn't checked systematically, but donors' levels deeper than 0.1 eV were 0.3 eV from measured ones on average, and anion vacancies' 0.5 eV; any level at which the 4f shell of Dy gains or loses an electron is missing, and so is any charge that needs one."}, "notes": ["Charges from +2 to 0 were calculated, in a supercell of 48 atoms whose images lie 10.9 Å apart. There, at one mean-value k-point, away from Γ, VASP relaxed twelve defect structures with PBEsol, and then, with r²SCAN+rVV10, the best at each charge that the defect held. A relaxation stops, often at its first step in the second functional, once it is predicted to gain under 4 meV more in the first or 8 meV in the second, and that gain is counted. One that runs out of steps may have up to 50 meV left. The size correction (after Kumagai and Oba) uses a static permittivity of 10.1 to 14.6 by axis. Of two sites it is on the one that is lowest at a charge of +2, by 0.08 eV in PBEsol. Its other charges were started only there, and on another site its levels may differ.", "VASP then ran HSE06 on four of the defect's structures and on the perfect cell, with the atoms held. Those are the states that were stable in r²SCAN or might become so, and the hybrid hasn't tested any other charge. The valence-band top is the perfect cell's highest level, moved by r²SCAN's step from its k-point to the true top, and the gap of 1.2 eV is HSE06's by our DFT code. These values leave out spin–orbit coupling, which hardly changes the ground state's gap.", "Only the nearest neighbours are listed, so longer bonds may be left out.", "The remaining notes are on the crystal's structure and ground state.", "r²SCAN+rVV10 puts Cu's and Ag's filled d levels too high, so such a compound's gap is typically 0.6 to 1.1 eV too narrow, and can close."], "caution": "Some of these results are doubtful; see the notes after them.", "structure": {"cell": {"a": 6.4, "b": 6.44, "c": 6.487, "alpha": 115.2, "beta": 111.86, "gamma": 101.19}, "sites": [["Ag", "1a", 0, 0, 0], ["Ag", "1a", 0.3861, 0.356, 1.0005], ["Ba", "1a", 0.7019, 0.1931, 0.512], ["Sn", "1a", 0.1956, 0.6853, 0.4907], ["Se", "1a", 0.2312, 0.7214, 0.9069], ["S", "1a", 0.1741, 0.0612, 0.5101], ["S", "1a", 0.5612, 0.6531, 0.4849], ["S", "1a", 0.8306, 0.3162, 0.105]], "relaxed_in": "r²SCAN+rVV10", "starting_structure": "a calculated one from the Open Quantum Materials Database"}, "values": {"host_band_gap_eV": 1.21}, "ground_state": {"method": "r²SCAN+rVV10", "program": "our DFT code", "energy_above_hull_meV_per_atom": 4, "magnetic_order": "none"}, "notes_on_the_results": {"notes": ["As the Fermi level rises through the gap, the defect's charge seems to go from +2 to 0. (+2/0) isn't settled: at a charge of +1, the study in r²SCAN, with self-interaction taken out, traps its electron, and the hybrid binds it less than that study does, and by under 0.6 eV if at all, on a structure from that study. Whatever that state's energy, the charges +2 and 0 cross 0.58 eV above the valence-band top and 0.63 eV below the conduction-band bottom. The charge of 0 may not be stable at all, since the state at a charge of +1 may lie lower. No negative state was found to be stable in the gap.", "Counting from the valence-band top, the study from r²SCAN+rVV10's energies, in the same gap, has (+2/+1) at 0.43 eV; (+1/0) at 0.44 eV. That study's energy at a charge of +1 isn't plain r²SCAN's, whose self-interaction tends to spread a carrier. The trapped electron's energy is taken from its orbital, as calculated in the same structure without that carrier. Not all of that study's levels are settled.", "At a charge of +2, it has 4 S at 2.66 to 2.87 Å and 2 Se at 2.98 Å, where Ag had 3 S at 2.49 to 2.76 Å, 1 Se at 2.93 Å and 1 Ag at 3.03 Å (of which 1 Ag is now 3.44 Å away), and lies 0.5 Å off the site, and one Ag atom has moved 0.9 Å away from the defect's site. At a charge of 0, it has 4 S at 2.60 to 3.00 Å and 2 Se at 2.92 to 3.10 Å, where Ag had 3 S at 2.49 to 2.76 Å, 1 Se at 2.93 Å and 1 Ag at 3.03 Å (of which 1 Ag is now 3.27 Å away), and lies 0.6 Å off the site, and one Ag atom has moved 0.8 Å away from the defect's site.", "With self-interaction taken out, the study in r²SCAN traps an electron 0.78 eV from the conduction-band bottom, at a charge of +1. Methods can differ by half an eV or more on such a carrier, even on one structure.", "At a charge of 0 at least one starting structure didn't settle, or rearranged the whole cell, and is left out. The 4f electrons of Dy are held in the core, so any band edge, level or trapping that they would bring is left out. No run was made at a negative charge, since the search stops where PBEsol shows no level of the defect's own for more electrons, so such a state isn't ruled out.", "These further numbers aren't settled. A state at a charge of +1 isn't counted, since a carrier is bound less than in r²SCAN with its self-interaction taken out. If it is counted, then by HSE06's own states, at +2, +1 and 0, the metastable (+2/+1) lies 0.41 eV below the conduction-band bottom."]}, "run_times": {"this_property": ["Our DFT code, r²SCAN single point (8 atoms, 4×4×4 k-mesh): 13 s on 4 vCPUs (AMD EPYC).", "Our DFT code, r²SCAN single point (8 atoms, 6×6×6 k-mesh): 13 s on 16 vCPUs (AMD EPYC).", "Our DFT code, r²SCAN single point with band energies (8 atoms, 5×5×5 k-mesh, bands at 373 k-points): 24 s on 16 vCPUs (AMD EPYC).", "Our DFT code, r²SCAN single point with band energies, 2 runs (8 atoms, 5×5×5 k-mesh): 21 s (bands at 15 k-points) and 25 s (bands at 30 k-points) on 4 vCPUs (AMD EPYC).", "Our DFT code, HSE06 single point with band energies (8 atoms, 100 k-points, bands at 2 k-points): 5.1 min on 16 vCPUs (AMD EPYC).", "Our DFT code, r²SCAN single point with band energies (8 atoms, 5×5×5 k-mesh, bands at 4 k-points): 26 s on 4 vCPUs (AMD EPYC).", "Our DFT code, r²SCAN DFPT Γ-point phonons, permittivity and Born charges with their ground state (8 atoms, 5×5×5 k-mesh, further k-points of its own for the field's response): 73 s on 16 vCPUs (AMD EPYC).", "pydefect, finite-size charge corrections, 20 runs: 2 to 4 s each on 4 vCPUs (AMD EPYC), summing to 47 s.", "Its runs, timed or not, include those on the perfect crystal, and the semilocal search for the defect's structures."]}}